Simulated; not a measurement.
{"series": "Responses to fields and strains: AlN with n Mg on cation sites and n Zr on cation sites, in a cell of 48 formula units, with the dopants in quasi-random arrangement 2, stress-free", "what_changes": "the number n", "about": "These values are gathered from the members' own records, and the series may have further members that aren't given here. A pair of members is compared in the methods that have both. The methods disagree on it if two put it in opposite orders, each by more than any stated margin, and it's otherwise too close to tell if one is within that margin. Signs are counted likewise. A percentage is null where the mean size is within the margin. Agreement between methods doesn't show that they're right.", "quantities": [{"quantity": "the wurtzite phase's static permittivity along c", "methods_and_checks": ["DFT, for one domain at 0 K, from structures that the learned potential PET-MAD proposed. Each functional has its own relaxations. Against measurements, the static permittivity of stress-free cells in r²SCAN+rVV10 had errors of −35 to +15% (9 values) in AlN and its alloys."], "members": [{"member": "n = 0 (Al48N48)", "r²SCAN+rVV10": 9.15, "r²SCAN": 9.17, "PBEsol": 9.79, "LDA": 9.53, "HSE06": 9.15}, {"member": "n = 6 (Al36Mg6Zr6N48)", "r²SCAN+rVV10": 11.84, "r²SCAN": 11.84, "PBEsol": 12.73, "LDA": 12.49, "HSE06": 11.9}, {"member": "n = 12 (Al24Mg12Zr12N48)", "r²SCAN+rVV10": 16.92, "r²SCAN": 16.87, "PBEsol": 18.66, "LDA": 18.42, "HSE06": 17.2}], "agreement": {"margin": 0.05, "all methods": {"on_each_member's_sign": {"agree": 3, "disagree": 0}, "on_each_pair's_order": {"agree": 3, "disagree": 0}}, "r²SCAN against r²SCAN+rVV10": {"on_each_member's_sign": {"agree": 3, "disagree": 0}, "on_each_pair's_order": {"agree": 3, "disagree": 0}, "mean_difference": -0.01, "mean_absolute_difference_as_percent_of_the_mean_size": 0.2, "mean_absolute_difference_in_changes_between_members_as_percent_of_their_mean_size": 0.9}, "PBEsol against r²SCAN+rVV10": {"on_each_member's_sign": {"agree": 3, "disagree": 0}, "on_each_pair's_order": {"agree": 3, "disagree": 0}, "mean_difference": 1.09, "mean_absolute_difference_as_percent_of_the_mean_size": 8.6, "mean_absolute_difference_in_changes_between_members_as_percent_of_their_mean_size": 14.2}, "LDA against r²SCAN+rVV10": {"on_each_member's_sign": {"agree": 3, "disagree": 0}, "on_each_pair's_order": {"agree": 3, "disagree": 0}, "mean_difference": 0.843, "mean_absolute_difference_as_percent_of_the_mean_size": 6.7, "mean_absolute_difference_in_changes_between_members_as_percent_of_their_mean_size": 14.4}, "HSE06 against r²SCAN+rVV10": {"on_each_member's_sign": {"agree": 3, "disagree": 0}, "on_each_pair's_order": {"agree": 3, "disagree": 0}, "mean_difference": 0.113, "mean_absolute_difference_as_percent_of_the_mean_size": 0.9, "mean_absolute_difference_in_changes_between_members_as_percent_of_their_mean_size": 3.6}}}, {"quantity": "the wurtzite phase's e33, in C/m²", "methods_and_checks": ["DFT, for one domain at 0 K, from structures that the learned potential PET-MAD proposed. Each functional has its own relaxations. Against measurements, the constants e of stress-free cells in r²SCAN+rVV10 had errors of −13 to +24% (14 values) in AlN and its alloys."], "members": [{"member": "n = 0 (Al48N48)", "r²SCAN+rVV10": 1.51, "r²SCAN": 1.46, "PBEsol": 1.59, "LDA": 1.64, "HSE06": 1.53}, {"member": "n = 6 (Al36Mg6Zr6N48)", "r²SCAN+rVV10": 2.28, "r²SCAN": 2.21, "PBEsol": 2.39, "LDA": 2.51, "HSE06": 2.33}, {"member": "n = 12 (Al24Mg12Zr12N48)", "r²SCAN+rVV10": 3.29, "r²SCAN": 3.21, "PBEsol": 3.52, "LDA": 3.63, "HSE06": 3.35}], "agreement": {"margin": 0.015, "all methods": {"on_each_member's_sign": {"agree": 3, "disagree": 0}, "on_each_pair's_order": {"agree": 3, "disagree": 0}}, "r²SCAN against r²SCAN+rVV10": {"on_each_member's_sign": {"agree": 3, "disagree": 0}, "on_each_pair's_order": {"agree": 3, "disagree": 0}, "mean_difference": -0.0667, "mean_absolute_difference_as_percent_of_the_mean_size": 2.8, "mean_absolute_difference_in_changes_between_members_as_percent_of_their_mean_size": 1.7}, "PBEsol against r²SCAN+rVV10": {"on_each_member's_sign": {"agree": 3, "disagree": 0}, "on_each_pair's_order": {"agree": 3, "disagree": 0}, "mean_difference": 0.14, "mean_absolute_difference_as_percent_of_the_mean_size": 5.9, "mean_absolute_difference_in_changes_between_members_as_percent_of_their_mean_size": 8.4}, "LDA against r²SCAN+rVV10": {"on_each_member's_sign": {"agree": 3, "disagree": 0}, "on_each_pair's_order": {"agree": 3, "disagree": 0}, "mean_difference": 0.233, "mean_absolute_difference_as_percent_of_the_mean_size": 9.9, "mean_absolute_difference_in_changes_between_members_as_percent_of_their_mean_size": 11.8}, "HSE06 against r²SCAN+rVV10": {"on_each_member's_sign": {"agree": 3, "disagree": 0}, "on_each_pair's_order": {"agree": 3, "disagree": 0}, "mean_difference": 0.0433, "mean_absolute_difference_as_percent_of_the_mean_size": 1.8, "mean_absolute_difference_in_changes_between_members_as_percent_of_their_mean_size": 2.2}}}, {"quantity": "the wurtzite phase's d33 with its plane clamped, in pm/V", "methods_and_checks": ["DFT, for one domain at 0 K, from structures that the learned potential PET-MAD proposed. Each functional has its own relaxations. Against measurements, the constants d of stress-free cells in r²SCAN+rVV10 had errors of −22 to +28% (9 values) in AlN and its alloys."], "members": [{"member": "n = 0 (Al48N48)", "r²SCAN+rVV10": 3.92, "r²SCAN": 3.81, "PBEsol": 4.48, "LDA": 4.43, "HSE06": 4.02}, {"member": "n = 6 (Al36Mg6Zr6N48)", "r²SCAN+rVV10": 8.9, "r²SCAN": 8.58, "PBEsol": 10.3, "LDA": 10.42, "HSE06": 9.25}, {"member": "n = 12 (Al24Mg12Zr12N48)", "r²SCAN+rVV10": 20.15, "r²SCAN": 19.59, "PBEsol": 24.82, "LDA": 24.6, "HSE06": 21.02}], "agreement": {"margin": 0.05, "all methods": {"on_each_member's_sign": {"agree": 3, "disagree": 0}, "on_each_pair's_order": {"agree": 3, "disagree": 0}}, "r²SCAN against r²SCAN+rVV10": {"on_each_member's_sign": {"agree": 3, "disagree": 0}, "on_each_pair's_order": {"agree": 3, "disagree": 0}, "mean_difference": -0.33, "mean_absolute_difference_as_percent_of_the_mean_size": 3.0, "mean_absolute_difference_in_changes_between_members_as_percent_of_their_mean_size": 2.8}, "PBEsol against r²SCAN+rVV10": {"on_each_member's_sign": {"agree": 3, "disagree": 0}, "on_each_pair's_order": {"agree": 3, "disagree": 0}, "mean_difference": 2.21, "mean_absolute_difference_as_percent_of_the_mean_size": 20.1, "mean_absolute_difference_in_changes_between_members_as_percent_of_their_mean_size": 25.3}, "LDA against r²SCAN+rVV10": {"on_each_member's_sign": {"agree": 3, "disagree": 0}, "on_each_pair's_order": {"agree": 3, "disagree": 0}, "mean_difference": 2.16, "mean_absolute_difference_as_percent_of_the_mean_size": 19.7, "mean_absolute_difference_in_changes_between_members_as_percent_of_their_mean_size": 24.3}, "HSE06 against r²SCAN+rVV10": {"on_each_member's_sign": {"agree": 3, "disagree": 0}, "on_each_pair's_order": {"agree": 3, "disagree": 0}, "mean_difference": 0.44, "mean_absolute_difference_as_percent_of_the_mean_size": 4.0, "mean_absolute_difference_in_changes_between_members_as_percent_of_their_mean_size": 4.7}}}, {"quantity": "the wurtzite phase's thickness coupling kt², in %", "methods_and_checks": ["DFT, for one domain at 0 K, from structures that the learned potential PET-MAD proposed. Each functional has its own relaxations. Against measurements, the coupling of stress-free cells in r²SCAN+rVV10 had errors of −4 to +94% (7 values) in AlN and its alloys."], "members": [{"member": "n = 0 (Al48N48)", "r²SCAN+rVV10": 6.8, "r²SCAN": 6.4, "PBEsol": 7.6, "LDA": 7.9, "HSE06": 7.1}, {"member": "n = 6 (Al36Mg6Zr6N48)", "r²SCAN+rVV10": 16.2, "r²SCAN": 15.3, "PBEsol": 18.0, "LDA": 19.1, "HSE06": 17.0}, {"member": "n = 12 (Al24Mg12Zr12N48)", "r²SCAN+rVV10": 30.7, "r²SCAN": 29.7, "PBEsol": 34.6, "LDA": 35.4, "HSE06": 31.6}], "agreement": {"margin": 0.15, "all methods": {"on_each_member's_sign": {"agree": 3, "disagree": 0}, "on_each_pair's_order": {"agree": 3, "disagree": 0}}, "r²SCAN against r²SCAN+rVV10": {"on_each_member's_sign": {"agree": 3, "disagree": 0}, "on_each_pair's_order": {"agree": 3, "disagree": 0}, "mean_difference": -0.767, "mean_absolute_difference_as_percent_of_the_mean_size": 4.3, "mean_absolute_difference_in_changes_between_members_as_percent_of_their_mean_size": 2.5}, "PBEsol against r²SCAN+rVV10": {"on_each_member's_sign": {"agree": 3, "disagree": 0}, "on_each_pair's_order": {"agree": 3, "disagree": 0}, "mean_difference": 2.17, "mean_absolute_difference_as_percent_of_the_mean_size": 12.1, "mean_absolute_difference_in_changes_between_members_as_percent_of_their_mean_size": 13.0}, "LDA against r²SCAN+rVV10": {"on_each_member's_sign": {"agree": 3, "disagree": 0}, "on_each_pair's_order": {"agree": 3, "disagree": 0}, "mean_difference": 2.9, "mean_absolute_difference_as_percent_of_the_mean_size": 16.2, "mean_absolute_difference_in_changes_between_members_as_percent_of_their_mean_size": 15.1}, "HSE06 against r²SCAN+rVV10": {"on_each_member's_sign": {"agree": 3, "disagree": 0}, "on_each_pair's_order": {"agree": 3, "disagree": 0}, "mean_difference": 0.667, "mean_absolute_difference_as_percent_of_the_mean_size": 3.7, "mean_absolute_difference_in_changes_between_members_as_percent_of_their_mean_size": 2.5}}}, {"quantity": "the wurtzite phase's C33, in GPa", "methods_and_checks": ["DFT, for one domain at 0 K, from structures that the learned potential PET-MAD proposed. Each functional has its own relaxations. Against measurements, the stiffness of stress-free cells in r²SCAN+rVV10 had errors of −16 to +14% (19 values) in AlN and its alloys."], "members": [{"member": "n = 0 (Al48N48)", "r²SCAN+rVV10": 384.0, "r²SCAN": 384.0, "PBEsol": 354.0, "LDA": 371.0, "HSE06": 381.0}, {"member": "n = 6 (Al36Mg6Zr6N48)", "r²SCAN+rVV10": 257.0, "r²SCAN": 258.0, "PBEsol": 232.0, "LDA": 240.0, "HSE06": 252.0}, {"member": "n = 12 (Al24Mg12Zr12N48)", "r²SCAN+rVV10": 163.0, "r²SCAN": 164.0, "PBEsol": 142.0, "LDA": 148.0, "HSE06": 159.0}], "agreement": {"margin": 1.5, "all methods": {"on_each_member's_sign": {"agree": 3, "disagree": 0}, "on_each_pair's_order": {"agree": 3, "disagree": 0}}, "r²SCAN against r²SCAN+rVV10": {"on_each_member's_sign": {"agree": 3, "disagree": 0}, "on_each_pair's_order": {"agree": 3, "disagree": 0}, "mean_difference": 0.667, "mean_absolute_difference_as_percent_of_the_mean_size": 0.2, "mean_absolute_difference_in_changes_between_members_as_percent_of_their_mean_size": 0.5}, "PBEsol against r²SCAN+rVV10": {"on_each_member's_sign": {"agree": 3, "disagree": 0}, "on_each_pair's_order": {"agree": 3, "disagree": 0}, "mean_difference": -25.3, "mean_absolute_difference_as_percent_of_the_mean_size": 9.5, "mean_absolute_difference_in_changes_between_members_as_percent_of_their_mean_size": 4.1}, "LDA against r²SCAN+rVV10": {"on_each_member's_sign": {"agree": 3, "disagree": 0}, "on_each_pair's_order": {"agree": 3, "disagree": 0}, "mean_difference": -15.0, "mean_absolute_difference_as_percent_of_the_mean_size": 5.6, "mean_absolute_difference_in_changes_between_members_as_percent_of_their_mean_size": 1.8}, "HSE06 against r²SCAN+rVV10": {"on_each_member's_sign": {"agree": 3, "disagree": 0}, "on_each_pair's_order": {"agree": 3, "disagree": 0}, "mean_difference": -4.0, "mean_absolute_difference_as_percent_of_the_mean_size": 1.5, "mean_absolute_difference_in_changes_between_members_as_percent_of_their_mean_size": 0.9}}}]}